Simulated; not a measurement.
{"formula": "La6PdAu2", "space_group": "P2_1/c", "property": "magnetic ground state among collinear orders", "method": {"name": "r²SCAN", "program": "dft", "known_error": "On metals with no moment on V to Ni or in an f shell in our tests, it told rightly whether a magnet has a net moment or is an antiferromagnet in 4 of 7, gave moments to 7 of 18 that have no magnetic order, and made weak magnets' moments several times too large. Its competing phases and elements may have used any of our builds. Put on one zero, their energies agreed within 0.13 meV per atom in nine of ten, but about one magnetic run in fifty ended in another state."}, "notes": ["The moments are spins alone, and a site's is that within a sphere whose radius is about 0.4 of its atom's shortest bond.", "A label such as La1 counts that element's sites, in the structure's order.", "The values with spin–orbit coupling rest on a further run, with no atom moved and the spins started along c. All the others leave it out.", "The polarisation is averaged over about 0.1 eV."], "caution": "Some of these results are doubtful; see the notes after them.", "structure": {"cell": {"a": 7.046, "b": 7.674, "c": 12.508, "beta": 120.19}, "sites": [["La", "4e", 0.1069, 0.0359, 0.2604], ["La", "4e", 0.2404, 0.6677, 0.0659], ["La", "4e", 0.3956, 0.194, 0.0684], ["Pd", "2a", 0, 0, 0], ["Au", "4e", 0.3308, 0.1129, 0.7717]], "relaxed_in": "r²SCAN", "starting_structure": "a calculated one from the Alexandria database"}, "values": {"magnetic_order": "ferromagnetic", "kind_of_order_is_decided_in_this_method": false, "net_moment_μB_per_formula_unit": 1.22, "magnetisation_T": 0.049, "site_moments_μB": {"La1": 0.07, "La2": 0.08, "La3": 0.04}, "spin_polarisation_at_fermi_level_percent": 3, "with_spin_orbit": {"net_spin_moment_μB_per_formula_unit": 1.25}, "without_it_on_the_same_k_points": {"net_spin_moment_μB_per_formula_unit": 1.26}, "list_of_orders": [{"order": "parallel spins", "energy_meV_per_magnetic_atom": 0}, {"order": "no moments", "energy_meV_per_magnetic_atom": 5.3}]}, "ground_state": {"method": "r²SCAN", "program": "dft", "energy_above_hull_meV_per_atom": 70}, "notes_on_the_results": {"notes": ["By their coarse meshes of k-points, the list's energies can be several meV off.", "The magnetic order is undecided, since a rougher run with opposed spins, which are slight within the atomic spheres, ended near or below parallel spins and wasn't followed up. The values are for the lowest of the other states. DFT often gives a metal weak moments that the real one lacks, so this one's may not be real.", "No state is clearly lower than this one, of those found from 11 collinear starts. The list's distances and energies, per La, are from rougher runs with fewer k-points, on the structure relaxed from parallel spins. With the two compared states relaxed and with the full k-points, the best other state lies 5.5 meV per La higher. One rougher run, whose opposed spins are slight within the atomic spheres, ended 1.8 meV per La below parallel spins, and isn't counted among the other states. So parallel spins may lead by less or not at all."]}}